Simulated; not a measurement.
{"formula": "PbSeBr6", "space_group": "R-3", "property": "spin–orbit splittings at the band edges", "method": {"name": "r²SCAN with spin–orbit coupling", "program": "dft", "known_error": "In our tests on 11 semiconductors with no atom heavier than tellurium, r²SCAN's split-off energies were typically 5% under the measured ones (in Carrier and Wei, arXiv:cond-mat/0403409), while its gaps are usually too narrow, and its spin splittings have had only one test against measurement (Sakano et al., arXiv:1205.3005)."}, "notes": ["The bands, and so the gap, were made self-consistent with spin–orbit coupling, with no atom moved.", "The crystal has an inversion, which with time reversal keeps every level twofold, so no band's spins are split.", "Coordinates of k are in the reciprocal axes of the conventional cell.", "The remaining notes are on the crystal's structure and ground state.", "Without spin–orbit coupling, the gap in r²SCAN+rVV10 of a compound of Pb, Bi or Po can be far wider than the real one, as it is in PbTe and Bi₂Te₃.", "With spin–orbit coupling a gap in r²SCAN+rVV10 is usually too narrow, so it needn't be nearer the real one than the gap without."], "structure": {"cell": {"a": 6.749, "c": 18.904}, "sites": [["Pb", "3a", 0, 0, 0], ["Se", "3b", 0, 0, 0.5], ["Br", "18f", -0.0004, 0.3727, 0.089]], "relaxed_in": "r²SCAN+rVV10", "starting_structure": "a calculated one from the Alexandria database"}, "values": {"r²SCAN_gap_without_the_coupling_eV": 1.36, "r²SCAN_gap_with_the_coupling_eV": 1.17, "valence_top_at": "Γ", "conduction_bottom_at": "Γ", "valence_spin_splitting_meV": 0, "valence_spin_splitting_coefficient_α_eV_Å": 0, "conduction_spin_splitting_meV": 0, "conduction_spin_splitting_coefficient_α_eV_Å": 0}, "ground_state": {"method": "r²SCAN+rVV10", "program": "dft", "energy_above_hull_meV_per_atom": 70, "magnetic_order": "none"}, "notes_on_the_results": {"notes": ["Without the coupling, the conduction edge at the zone-boundary point k = (0, 0.5, 1) has three levels within 686 meV. With it, the second pair of levels there lies 579 meV higher than the first, and the third 806 meV higher. The closest fit to one threefold level has a split-off energy of 381 meV. That doesn't count as a value, since levels so far apart may be unrelated, and fit by chance.", "Without the coupling, the valence edge isn't a threefold level that lies clear of the other bands, so it gets no split-off energy."]}, "run_times": {"this_property": ["r²SCAN single point, 2 runs (8 atoms): 7 s (50 k-points) and 13 s (196 k-points) on 4 vCPUs (Intel Xeon).", "r²SCAN single point with band energies, 2 runs (8 atoms, 50 k-points): 9 s (bands at 10 k-points) and 12 s (bands at 41 k-points) on 4 vCPUs (Intel Xeon).", "r²SCAN+SOC single point with band energies (8 atoms, 50 k-points, with a search for the band edges over many further k-points): 7 s on 16 vCPUs (Intel Xeon).", "Together these used 4.6 vCPU-minutes."]}}